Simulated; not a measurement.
{"formula": "YPSe2S2", "space_group": "P-1", "property": "band gap under pressure", "method": {"name": "r²SCAN+rVV10, from cells of slightly less and more volume with the shape and atoms relaxed, at 0 K", "program": "dft", "known_error": "In our tests of r²SCAN on nine mostly stiff crystals without moments, the gap's dE/d ln V was on average 1.0 eV from the measured one and its dE/dP 7 meV per GPa, though a soft crystal's error per GPa can be many times that."}, "notes": ["Its molecules, chains or layers are only weakly bound to one another, so the modulus, and any slope per GPa, is rough.", "The remaining notes are on the crystal's structure and ground state.", "The gap in r²SCAN+rVV10 is typically 20 to 30% too narrow, by our tests."], "structure": {"cell": {"a": 6.489, "b": 6.548, "c": 7.028, "alpha": 88.51, "beta": 87.02, "gamma": 86.55}, "sites": [["Y", "2i", 0.2037, 0.2248, 0.0611], ["P", "2i", 0.2966, 0.7519, 0.7941], ["Se", "2i", 0.3724, 0.7629, 0.0995], ["Se", "2i", 0.4293, 0.2584, 0.393], ["S", "2i", 0.0972, 0.0034, 0.746], ["S", "2i", 0.1081, 0.5135, 0.7616]], "relaxed_in": "r²SCAN+rVV10", "starting_structure": "a calculated one from the Open Quantum Materials Database"}, "values": {"gap_slope_with_pressure_meV_per_GPa": -134, "gap_slope_with_log_volume_eV": 2.74, "least_direct_gap_slope_with_log_volume_eV": 2.72, "hydrostatic_bulk_modulus_GPa": 20.4}, "ground_state": {"method": "r²SCAN+rVV10", "program": "dft", "energy_above_hull_meV_per_atom": 5, "band_gap_eV": 1.63, "magnetic_order": "none"}, "notes_on_the_results": {"notes": ["With 2% less and more volume (steps of 0.02 in ln V), and the shape and atoms relaxed, the pressure changes by +0.45 and −0.36 GPa, which is a bulk modulus of 20.4 GPa. Each 1% of volume changes a by 0.15%, b by 0.20% and c by 0.66%, and the angles too.", "The r²SCAN+rVV10 gap changes by −56 meV when squeezed and by +53 meV when stretched, so dE/d ln V is 2.74 eV and dE/dP is −134.2 meV per GPa.", "The least direct gap changes by −56 meV when squeezed and by +53 meV when stretched, so its dE/d ln V is 2.72 eV and its dE/dP is −133.2 meV per GPa."]}, "run_times": {"this_property": ["r²SCAN+rVV10 relaxation in a fixed cell, 11 runs (12 atoms, 144 k-points): from 14 s (1 step) to 31 s (5 steps) on 16 vCPUs, summing to 4.5 min.", "r²SCAN+rVV10 single point with band energies, 3 runs (12 atoms, 36 k-points): from 8 s (bands at 40 k-points) to 10 s (bands at 86 k-points) on 16 vCPUs (AMD EPYC), summing to 26 s.", "Together these used 79 vCPU-minutes."]}}